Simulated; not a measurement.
{"formula": "Sr3Ge2As4", "space_group": "P2_1/c", "property": "infrared spectrum", "method": {"name": "r²SCAN+rVV10, from the harmonic vibrations at Γ and the Born charges, with the response to a field in r²SCAN", "program": "dft", "known_error": "In our tests of r²SCAN on 200 measured infrared and Raman lines of 41 crystals, half of the frequencies were within 1.6% and nine in ten within 7%, soft ones worst, but no intensity was compared with a measurement."}, "notes": ["By symmetry, the optical modes are 27Ag + 27Bg, seen in Raman spectra alone; and 26Au + 25Bu, seen in infrared spectra alone.", "Only a few kinds of bond are examined in naming a mode's motion, so it may also stretch others.", "The lines are at their harmonic, transverse frequencies. Stability away from Γ wasn't calculated. Intensities are areas, averaged over directions and for a mole of the formula as it's written. A relative one has the largest as 100, and is null where symmetry forbids the line. Brackets give the direction of the field that is absorbed. Only the main shares of the kinetic energy are given."], "caution": "Some of these results are doubtful; see the notes after them.", "structure": {"cell": {"a": 7.623, "b": 18.507, "c": 7.465, "beta": 111.85}, "sites": [["Sr", "4e", 0.2187, 0.1847, 0.0119], ["Sr", "4e", 0.2555, 0.0627, 0.5114], ["Sr", "4e", 0.2604, 0.559, 0.5031], ["Ge", "4e", 0.212, 0.6287, 0.0281], ["Ge", "4e", 0.3135, 0.7401, 0.9149], ["As", "4e", 0.0084, 0.5608, 0.7538], ["As", "4e", 0.0411, 0.686, 0.2204], ["As", "4e", 0.4953, 0.5681, 0.2405], ["As", "4e", 0.4995, 0.6982, 0.7233]], "relaxed_in": "r²SCAN+rVV10", "starting_structure": "a measured one from the Crystallography Open Database"}, "values": {"infrared_active_lines": 51, "strongest_line_cm-1": 253, "its_intensity_km_per_mol": 268, "total_intensity_km_per_mol": 2217, "highest_polar_longitudinal_frequency_cm-1": 280, "lines": [{"frequency_cm-1": 39, "symmetry": "Ag", "relative_intensity": null, "raman_active": true, "kinetic_energy": "As 43%, Sr 29%, Ge 28%"}, {"frequency_cm-1": 41, "symmetry": "Au (∥ b)", "relative_intensity": 0, "raman_active": false, "kinetic_energy": "Sr 50%, As 42%"}, {"frequency_cm-1": 54, "symmetry": "Ag", "relative_intensity": null, "raman_active": true, "kinetic_energy": "As 48%, Ge 31%, Sr 21%"}, {"frequency_cm-1": 57, "symmetry": "Au (∥ b)", "relative_intensity": 0, "raman_active": false, "kinetic_energy": "Sr 58%, As 32%"}, {"frequency_cm-1": 63, "symmetry": "Bg", "relative_intensity": null, "raman_active": true, "kinetic_energy": "Sr 50%, As 40%"}, {"frequency_cm-1": 67, "symmetry": "Ag", "relative_intensity": null, "raman_active": true, "kinetic_energy": "Sr 47%, As 38%"}, {"frequency_cm-1": 67, "symmetry": "Bg", "relative_intensity": null, "raman_active": true, "kinetic_energy": "As 44%, Sr 31%, Ge 25%"}, {"frequency_cm-1": 69, "symmetry": "Bu (⊥ b)", "relative_intensity": 1, "raman_active": false, "kinetic_energy": "Sr 45%, As 42%"}, {"frequency_cm-1": 71, "symmetry": "Bg", "relative_intensity": null, "raman_active": true, "kinetic_energy": "Sr 47%, As 40%"}, {"frequency_cm-1": 74, "symmetry": "Au (∥ b)", "relative_intensity": 0, "raman_active": false, "kinetic_energy": "Sr 51%, As 46%"}, {"frequency_cm-1": 74, "symmetry": "Bu (⊥ b)", "relative_intensity": 4, "raman_active": false, "kinetic_energy": "Sr 47%, As 45%"}, {"frequency_cm-1": 79, "symmetry": "Ag", "relative_intensity": null, "raman_active": true, "kinetic_energy": "Sr 65%, As 27%"}, {"frequency_cm-1": 81, "symmetry": "Bu (⊥ b)", "relative_intensity": 6, "raman_active": false, "kinetic_energy": "Sr 48%, As 32%, Ge 20%"}, {"frequency_cm-1": 82, "symmetry": "Ag", "relative_intensity": null, "raman_active": true, "kinetic_energy": "As 48%, Sr 41%"}, {"frequency_cm-1": 84, "symmetry": "Bu (⊥ b)", "relative_intensity": 4, "raman_active": false, "kinetic_energy": "Sr 56%, As 35%"}, {"frequency_cm-1": 85, "symmetry": "Bg", "relative_intensity": null, "raman_active": true, "kinetic_energy": "Sr 57%, As 28%"}, {"frequency_cm-1": 86, "symmetry": "Bg", "relative_intensity": null, "raman_active": true, "kinetic_energy": "Sr 44%, As 32%, Ge 24%"}, {"frequency_cm-1": 86, "symmetry": "Au (∥ b)", "relative_intensity": 0, "raman_active": false, "kinetic_energy": "Sr 58%, As 30%"}, {"frequency_cm-1": 87, "symmetry": "Ag", "relative_intensity": null, "raman_active": true, "kinetic_energy": "Sr 55%, As 39%"}, {"frequency_cm-1": 89, "symmetry": "Ag", "relative_intensity": null, "raman_active": true, "kinetic_energy": "Sr 66%, Ge 17%, As 16%"}, {"frequency_cm-1": 90, "symmetry": "Au (∥ b)", "relative_intensity": 1, "raman_active": false, "kinetic_energy": "Sr 41%, Ge 29%, As 29%"}, {"frequency_cm-1": 92, "symmetry": "Bu (⊥ b)", "relative_intensity": 3, "raman_active": false, "kinetic_energy": "Ge 37%, Sr 34%, As 29%"}, {"frequency_cm-1": 92, "symmetry": "Bg", "relative_intensity": null, "raman_active": true, "kinetic_energy": "Sr 45%, As 33%, Ge 22%"}, {"frequency_cm-1": 93, "symmetry": "Au (∥ b)", "relative_intensity": 0, "raman_active": false, "kinetic_energy": "Sr 72%, As 21%"}, {"frequency_cm-1": 93, "symmetry": "Ag", "relative_intensity": null, "raman_active": true, "kinetic_energy": "Sr 74%, As 19%"}, {"frequency_cm-1": 94, "symmetry": "Bg", "relative_intensity": null, "raman_active": true, "kinetic_energy": "Sr 58%, As 32%"}, {"frequency_cm-1": 95, "symmetry": "Bu (⊥ b)", "relative_intensity": 33, "raman_active": false, "kinetic_energy": "Sr 61%, As 22%, Ge 17%"}, {"frequency_cm-1": 97, "symmetry": "Bg", "relative_intensity": null, "raman_active": true, "kinetic_energy": "Sr 62%, As 29%"}, {"frequency_cm-1": 98, "symmetry": "Au (∥ b)", "relative_intensity": 0, "raman_active": false, "kinetic_energy": "Sr 47%, Ge 31%, As 22%"}, {"frequency_cm-1": 99, "symmetry": "Bu (⊥ b)", "relative_intensity": 0, "raman_active": false, "kinetic_energy": "Sr 68%, As 31%"}, {"frequency_cm-1": 100, "symmetry": "Ag", "relative_intensity": null, "raman_active": true, "kinetic_energy": "Sr 43%, Ge 35%, As 22%"}, {"frequency_cm-1": 102, "symmetry": "Bg", "relative_intensity": null, "raman_active": true, "kinetic_energy": "Sr 47%, As 34%, Ge 19%"}, {"frequency_cm-1": 103, "symmetry": "Bg", "relative_intensity": null, "raman_active": true, "kinetic_energy": "Sr 47%, Ge 30%, As 23%"}, {"frequency_cm-1": 104, "symmetry": "Ag", "relative_intensity": null, "raman_active": true, "kinetic_energy": "Ge 44%, As 38%, Sr 17%"}, {"frequency_cm-1": 104, "symmetry": "Au (∥ b)", "relative_intensity": 0, "raman_active": false, "kinetic_energy": "Sr 49%, Ge 30%, As 21%"}, {"frequency_cm-1": 105, "symmetry": "Bu (⊥ b)", "relative_intensity": 13, "raman_active": false, "kinetic_energy": "Sr 51%, As 27%, Ge 22%"}, {"frequency_cm-1": 107, "symmetry": "Bg", "relative_intensity": null, "raman_active": true, "kinetic_energy": "Sr 80%"}, {"frequency_cm-1": 110, "symmetry": "Bu (⊥ b)", "relative_intensity": 2, "raman_active": false, "kinetic_energy": "Sr 54%, Ge 26%, As 20%"}, {"frequency_cm-1": 111, "symmetry": "Au (∥ b)", "relative_intensity": 0, "raman_active": false, "kinetic_energy": "As 38%, Sr 37%, Ge 25%"}, {"frequency_cm-1": 113, "symmetry": "Bu (⊥ b)", "relative_intensity": 17, "raman_active": false, "kinetic_energy": "Sr 43%, As 41%, Ge 16%"}, {"frequency_cm-1": 113, "symmetry": "Ag", "relative_intensity": null, "raman_active": true, "kinetic_energy": "Sr 70%, Ge 16%"}, {"frequency_cm-1": 117, "symmetry": "Au (∥ b)", "relative_intensity": 0, "raman_active": false, "kinetic_energy": "Sr 52%, As 32%, Ge 16%"}, {"frequency_cm-1": 122, "symmetry": "Ag", "relative_intensity": null, "raman_active": true, "kinetic_energy": "Sr 56%, As 31%"}, {"frequency_cm-1": 124, "symmetry": "Bg", "relative_intensity": null, "raman_active": true, "kinetic_energy": "Sr 56%, As 39%"}, {"frequency_cm-1": 124, "symmetry": "Bu (⊥ b)", "relative_intensity": 6, "raman_active": false, "kinetic_energy": "As 49%, Ge 38%"}, {"frequency_cm-1": 126, "symmetry": "Bg", "relative_intensity": null, "raman_active": true, "kinetic_energy": "As 52%, Sr 35%"}, {"frequency_cm-1": 126, "symmetry": "Au (∥ b)", "relative_intensity": 48, "raman_active": false, "kinetic_energy": "Sr 69%, As 25%"}, {"frequency_cm-1": 127, "symmetry": "Bu (⊥ b)", "relative_intensity": 6, "raman_active": false, "kinetic_energy": "Sr 64%, As 35%"}, {"frequency_cm-1": 131, "symmetry": "Au (∥ b)", "relative_intensity": 6, "raman_active": false, "kinetic_energy": "As 57%, Sr 38%"}, {"frequency_cm-1": 132, "symmetry": "Ag", "relative_intensity": null, "raman_active": true, "kinetic_energy": "As 60%, Sr 36%"}, {"frequency_cm-1": 134, "symmetry": "Ag", "relative_intensity": null, "raman_active": true, "kinetic_energy": "As 56%, Sr 34%"}, {"frequency_cm-1": 134, "symmetry": "Au (∥ b)", "relative_intensity": 10, "raman_active": false, "kinetic_energy": "As 77%"}, {"frequency_cm-1": 135, "symmetry": "Au (∥ b)", "relative_intensity": 0, "raman_active": false, "kinetic_energy": "As 64%, Sr 22%"}, {"frequency_cm-1": 136, "symmetry": "Bg", "relative_intensity": null, "raman_active": true, "kinetic_energy": "As 58%, Ge 22%, Sr 20%"}, {"frequency_cm-1": 136, "symmetry": "Bu (⊥ b)", "relative_intensity": 0, "raman_active": false, "kinetic_energy": "As 90%"}, {"frequency_cm-1": 139, "symmetry": "Ag", "relative_intensity": null, "raman_active": true, "kinetic_energy": "As 70%, Sr 28%"}, {"frequency_cm-1": 140, "symmetry": "Bg", "relative_intensity": null, "raman_active": true, "kinetic_energy": "As 90%"}, {"frequency_cm-1": 143, "symmetry": "Ag", "relative_intensity": null, "raman_active": true, "kinetic_energy": "Sr 59%, As 36%"}, {"frequency_cm-1": 147, "symmetry": "Au (∥ b)", "relative_intensity": 28, "raman_active": false, "kinetic_energy": "As 74%, Sr 24%"}, {"frequency_cm-1": 147, "symmetry": "Ag", "relative_intensity": null, "raman_active": true, "kinetic_energy": "As 72%, Sr 22%"}, {"frequency_cm-1": 150, "symmetry": "Bu (⊥ b)", "relative_intensity": 60, "raman_active": false, "kinetic_energy": "Sr 57%, As 41%"}, {"frequency_cm-1": 151, "symmetry": "Bg", "relative_intensity": null, "raman_active": true, "kinetic_energy": "As 67%, Sr 30%"}, {"frequency_cm-1": 153, "symmetry": "Au (∥ b)", "relative_intensity": 14, "raman_active": false, "kinetic_energy": "Sr 54%, As 37%"}, {"frequency_cm-1": 153, "symmetry": "Bu (⊥ b)", "relative_intensity": 39, "raman_active": false, "kinetic_energy": "As 54%, Sr 44%"}, {"frequency_cm-1": 155, "symmetry": "Bg", "relative_intensity": null, "raman_active": true, "kinetic_energy": "Sr 50%, As 43%"}, {"frequency_cm-1": 155, "symmetry": "Au (∥ b)", "relative_intensity": 6, "raman_active": false, "kinetic_energy": "As 59%, Sr 38%"}, {"frequency_cm-1": 157, "symmetry": "Ag", "relative_intensity": null, "raman_active": true, "kinetic_energy": "As 58%, Sr 40%"}, {"frequency_cm-1": 159, "symmetry": "Bg", "relative_intensity": null, "raman_active": true, "kinetic_energy": "As 55%, Sr 38%"}, {"frequency_cm-1": 160, "symmetry": "Bu (⊥ b)", "relative_intensity": 13, "raman_active": false, "kinetic_energy": "As 51%, Sr 45%"}, {"frequency_cm-1": 162, "symmetry": "Au (∥ b)", "relative_intensity": 75, "raman_active": false, "kinetic_energy": "As 51%, Sr 38%"}, {"frequency_cm-1": 167, "symmetry": "Au (∥ b)", "relative_intensity": 0, "raman_active": false, "kinetic_energy": "As 58%, Sr 40%"}, {"frequency_cm-1": 168, "symmetry": "Bu (⊥ b)", "relative_intensity": 67, "raman_active": false, "kinetic_energy": "As 56%, Sr 42%"}, {"frequency_cm-1": 170, "symmetry": "Bg", "relative_intensity": null, "raman_active": true, "kinetic_energy": "As 54%, Sr 46%"}, {"frequency_cm-1": 170, "symmetry": "Ag", "relative_intensity": null, "raman_active": true, "kinetic_energy": "As 53%, Sr 45%"}, {"frequency_cm-1": 171, "symmetry": "Bg", "relative_intensity": null, "raman_active": true, "kinetic_energy": "As 61%, Sr 29%"}, {"frequency_cm-1": 172, "symmetry": "Ag", "relative_intensity": null, "raman_active": true, "kinetic_energy": "As 57%, Sr 37%"}, {"frequency_cm-1": 177, "symmetry": "Bu (⊥ b)", "relative_intensity": 22, "raman_active": false, "kinetic_energy": "As 65%, Sr 28%"}, {"frequency_cm-1": 180, "symmetry": "Ag", "relative_intensity": null, "raman_active": true, "kinetic_energy": "As 86%"}, {"frequency_cm-1": 182, "symmetry": "Au (∥ b)", "relative_intensity": 5, "raman_active": false, "kinetic_energy": "As 88%"}, {"frequency_cm-1": 182, "symmetry": "Bu (⊥ b)", "relative_intensity": 3, "raman_active": false, "kinetic_energy": "As 81%"}, {"frequency_cm-1": 184, "symmetry": "Bg", "relative_intensity": null, "raman_active": true, "kinetic_energy": "As 84%"}, {"frequency_cm-1": 191, "symmetry": "Bu (⊥ b)", "relative_intensity": 7, "raman_active": false, "kinetic_energy": "As 81%", "motion": "stretches Ge–As"}, {"frequency_cm-1": 191, "symmetry": "Ag", "relative_intensity": null, "raman_active": true, "kinetic_energy": "As 81%", "motion": "stretches Ge–As"}, {"frequency_cm-1": 192, "symmetry": "Au (∥ b)", "relative_intensity": 0, "raman_active": false, "kinetic_energy": "As 83%", "motion": "stretches Ge–As"}, {"frequency_cm-1": 193, "symmetry": "Bg", "relative_intensity": null, "raman_active": true, "kinetic_energy": "As 80%", "motion": "stretches Ge–As"}, {"frequency_cm-1": 217, "symmetry": "Ag", "relative_intensity": null, "raman_active": true, "kinetic_energy": "As 51%, Ge 49%", "motion": "stretches Ge–As"}, {"frequency_cm-1": 217, "symmetry": "Bu (⊥ b)", "relative_intensity": 86, "raman_active": false, "kinetic_energy": "As 51%, Ge 49%", "motion": "stretches Ge–As"}, {"frequency_cm-1": 221, "symmetry": "Au (∥ b)", "relative_intensity": 43, "raman_active": false, "kinetic_energy": "Ge 52%, As 47%", "motion": "stretches Ge–As"}, {"frequency_cm-1": 225, "symmetry": "Bg", "relative_intensity": null, "raman_active": true, "kinetic_energy": "Ge 61%, As 38%", "motion": "stretches Ge–As"}, {"frequency_cm-1": 226, "symmetry": "Ag", "relative_intensity": null, "raman_active": true, "kinetic_energy": "Ge 55%, As 43%", "motion": "stretches Ge–As"}, {"frequency_cm-1": 227, "symmetry": "Bu (⊥ b)", "relative_intensity": 11, "raman_active": false, "kinetic_energy": "Ge 50%, As 47%", "motion": "stretches Ge–As"}, {"frequency_cm-1": 230, "symmetry": "Au (∥ b)", "relative_intensity": 21, "raman_active": false, "kinetic_energy": "Ge 60%, As 40%", "motion": "stretches Ge–As"}, {"frequency_cm-1": 235, "symmetry": "Bg", "relative_intensity": null, "raman_active": true, "kinetic_energy": "Ge 58%, As 40%", "motion": "stretches Ge–As"}, {"frequency_cm-1": 237, "symmetry": "Au (∥ b)", "relative_intensity": 5, "raman_active": false, "kinetic_energy": "Ge 61%, As 38%", "motion": "stretches Ge–As"}, {"frequency_cm-1": 240, "symmetry": "Bg", "relative_intensity": null, "raman_active": true, "kinetic_energy": "Ge 52%, As 46%", "motion": "stretches Ge–As"}, {"frequency_cm-1": 247, "symmetry": "Ag", "relative_intensity": null, "raman_active": true, "kinetic_energy": "Ge 60%, As 39%", "motion": "stretches Ge–As"}, {"frequency_cm-1": 248, "symmetry": "Bu (⊥ b)", "relative_intensity": 47, "raman_active": false, "kinetic_energy": "Ge 60%, As 39%", "motion": "stretches Ge–As"}, {"frequency_cm-1": 252, "symmetry": "Au (∥ b)", "relative_intensity": 3, "raman_active": false, "kinetic_energy": "Ge 61%, As 38%", "motion": "stretches Ge–As"}, {"frequency_cm-1": 253, "symmetry": "Bu (⊥ b)", "relative_intensity": 100, "raman_active": false, "kinetic_energy": "Ge 60%, As 38%", "motion": "stretches Ge–As"}, {"frequency_cm-1": 254, "symmetry": "Bg", "relative_intensity": null, "raman_active": true, "kinetic_energy": "Ge 60%, As 39%", "motion": "stretches Ge–As"}, {"frequency_cm-1": 256, "symmetry": "Ag", "relative_intensity": null, "raman_active": true, "kinetic_energy": "Ge 59%, As 39%", "motion": "stretches Ge–As"}, {"frequency_cm-1": 273, "symmetry": "Bu (⊥ b)", "relative_intensity": 7, "raman_active": false, "kinetic_energy": "Ge 87%", "motion": "stretches Ge–Ge"}, {"frequency_cm-1": 273, "symmetry": "Ag", "relative_intensity": null, "raman_active": true, "kinetic_energy": "Ge 86%", "motion": "stretches Ge–Ge"}, {"frequency_cm-1": 280, "symmetry": "Au (∥ b)", "relative_intensity": 3, "raman_active": false, "kinetic_energy": "Ge 91%", "motion": "stretches Ge–Ge"}, {"frequency_cm-1": 281, "symmetry": "Bg", "relative_intensity": null, "raman_active": true, "kinetic_energy": "Ge 90%", "motion": "stretches Ge–Ge"}]}, "ground_state": {"method": "r²SCAN+rVV10", "program": "dft", "energy_above_hull_meV_per_atom": 0, "magnetic_order": "none"}, "notes_on_the_results": {"notes": ["The second strongest line, at 217 cm⁻¹, is 86% as strong as the strongest, so a small error could make them change places.", "The Born charges, as means over directions and each element's atoms, are 2.47 for Sr, 1.80 for Ge and −2.75 for As. A line's dipole needn't follow from the mean Born charges, since their principal values run from 1.63 to 3.31 for Sr, from 0.70 to 2.85 for Ge and from −3.98 to −1.62 for As.", "The remaining notes are on the crystal's structure and ground state.", "At its size, the gap in r²SCAN+rVV10 is typically 20 to 40% too narrow, by our tests, and can be under half the real one."]}, "run_times": {"this_property": ["r²SCAN+rVV10 finite-difference Γ-point phonons with their ground state (36 atoms, 24 k-points): 21 min on 16 vCPUs (Intel Xeon).", "r²SCAN DFPT permittivity and Born charges with their ground state (36 atoms, 24 k-points, further k-points of its own for the field's response): 12 min on 16 vCPUs (Intel Xeon).", "Together these used 8.8 vCPU-hours."]}}